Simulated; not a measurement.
{"material": "amorphous Ti₅₉Si₃₀Nb₁₁ oxide", "family": "optical oxide films and glasses", "design": {"base": "Ti", "second": "Si", "second_percent": 30, "third": "Nb", "third_percent": 11, "fourth": null, "fourth_percent": 0}, "nominal_atomic_percent": {"Nb": 3.6, "O": 67.27, "Si": 9.82, "Ti": 19.31}, "method": "One cell of this glass, which learned potentials quenched from the melt and DFT then relaxed. One cell's values scatter about the glass's. Springs kept the hot anions from pairing. So fast a quench leaves more disorder than a real glass has, and the composition may really crystallise or unmix. VASP then calculated the cells in r²SCAN+rVV10 at one k-point, without spin. A cell counts as relaxed if no force is over 0.15 eV/Å. A learned potential proposes how the ions follow a strain or a field, and directions in which it slides are pinned. That can leave one cell's modulus a fifth too high. The moduli are Voigt's averages, an upper bound. Neighbours are counted within 1.32 times the cation's usual distance to its three nearest anions, and their means are over the cations. The mean bond length averages each kind of bond's median. The formation energy is from the elements' crystals and molecules, whose runs had their own cutoff and k-meshes, with no correction. The electrons' responses are plain r²SCAN's. The spectrum is of independent electrons on a finer mesh, with the empty bands raised by HSE06's shift. Tauc's line is fitted where α is 30,000 to 200,000 per cm, and no gap is given where it ends well below the cells' lowest transitions. The index is at 633 nm, from ε∞ in a finite field, with that spectrum's dispersion.", "check_against_measurements": {"summary": "Against measurements on dense films and bulk glasses of oxides and oxynitrides, this method's mean error, and its root-mean-square error in a change, were: density 1% low and 5% (45 cases); Young's modulus 18% low and 21% (29 cases); index 1% high and 3% (34 cases); dielectric constant κ 3% low and 37% (76 cases); Tauc gap 13% low and 23% (31 cases, and 1 with no value). Over amorphous materials of all sorts, they were 1% high and 2% for 50 bond lengths, and 1% high and 13% for 53 coordination numbers. No formation energy or thermal conductivity was compared.", "properties": {"density": {"bar": "met", "least_change_taken_as_resolved": "12%"}, "Young's modulus": {"bar": "missed, with an error in a change of 21% (23% among films), against a bar of 11% and 64% for predicting no change", "least_change_taken_as_resolved": "26%"}, "refractive index": {"bar": "missed, with an error in a change of 4.1% among films, against a bar of 3.5% and 19% for predicting no change", "least_change_taken_as_resolved": "7%"}, "dielectric constant κ": {"bar": "missed, with an error in a change of 37% (45% among films), against a bar of 15% and 90% for predicting no change", "least_change_taken_as_resolved": "57%"}, "Tauc gap": {"bar": "missed, with an error in a change of 23%, against a bar of 9% and 39% for predicting no change", "least_change_taken_as_resolved": "26%"}, "mean bond length": {"bar": "missed, with an error in a change of 2.7% among films, against a bar of 2% and 22% for predicting no change", "least_change_taken_as_resolved": "4%"}, "mean coordination number": {"bar": "missed, with an error in a change of 13% (15% among films), against a bar of 10% and 69% for predicting no change", "least_change_taken_as_resolved": "17%"}}}, "atoms_in_the_cell": {"Nb": 4, "O": 68, "Si": 10, "Ti": 19}, "density_g_per_cm3": 3.427, "youngs_modulus_gpa": 81.29, "mean_coordination": 4.879, "mean_bond_length_angstrom": 1.827, "formation_energy_ev_per_atom": -3.096, "static_dielectric_constant": 14.288, "refractive_index": 2.047, "tauc_gap_ev": 4.292, "bulk_modulus_gpa": 69.745, "shear_modulus_gpa": 31.128, "electronic_dielectric_constant": 3.998, "hse06_gap_between_levels_at_gamma_ev": 4.373, "failures": [], "structure_from_the_learned_potential": {"cubic_cell_side_angstrom": 10.878, "positions_angstrom": {"Nb": [[9.68, 6.627, 3.611], [7.346, 6.297, 6.519], [5.883, 3.108, 5.881], [8.483, 10.042, 6.603]], "O": [[7.064, 9.703, 5.417], [6.891, 2.519, 7.363], [2.149, 4.527, 6.715], [2.797, 0.055, 0.777], [2.426, 10.055, 8.924], [4.66, 9.03, 7.454], [5.141, 0.817, 8.637], [1.807, 9.232, 5.258], [5.797, 4.186, 9.826], [2.949, 4.196, 3.216], [5.459, 0.392, 0.614], [6.556, 1.896, 4.659], [1.594, 2.315, 5.387], [6.77, 8.802, 1.601], [9.786, 2.935, 1.215], [1.348, 2.533, 10.849], [10.825, 8.173, 3.991], [4.19, 8.885, 4.112], [6.183, 7.406, 4.643], [7.362, 2.052, 9.997], [2.199, 5.931, 1.417], [0.165, 0.147, 4.305], [7.435, 3.973, 2.05], [7.32, 8.062, 7.343], [2.837, 0.361, 4.142], [4.234, 6.542, 3.008], [1.976, 9.254, 2.628], [3.142, 6.498, 8.215], [2.262, 2.314, 8.414], [6.399, 10.609, 3.136], [9.899, 1.044, 10.246], [1.267, 2.13, 2.647], [8.764, 9.93, 3.395], [3.903, 2.159, 10.507], [4.085, 2.84, 5.219], [9.836, 4.878, 2.938], [8.981, 2.544, 3.745], [8.753, 7.167, 10.076], [4.025, 8.644, 1.088], [8.448, 10.516, 8.461], [1.611, 8.454, 0.166], [2.98, 4.436, 9.79], [4.003, 1.884, 2.28], [8.33, 4.585, 10.601], [8.574, 9.75, 0.176], [8.817, 0.675, 5.683], [9.899, 3.634, 8.986], [6.848, 6.537, 0.811], [8.212, 7.433, 2.904], [0.23, 5.949, 9.973], [3.154, 0.669, 6.631], [0.015, 10.756, 1.524], [10.687, 9.544, 9.357], [5.734, 6.129, 7.58], [6.129, 8.91, 9.885], [10.23, 7.318, 1.48], [8.524, 5.602, 7.716], [0.586, 10.832, 7.185], [0.713, 6.634, 5.639], [8.807, 6.395, 5.192], [9.88, 8.876, 6.169], [7.988, 1.15, 1.941], [3.675, 6.691, 5.541], [1.111, 8.266, 7.381], [4.585, 3.547, 7.621], [4.926, 6.762, 9.887], [4.734, 4.779, 1.299], [6.59, 4.75, 5.475]], "Si": [[2.791, 9.648, 4.0], [4.048, 1.117, 0.869], [4.583, 7.306, 4.377], [0.49, 8.246, 5.753], [1.002, 9.661, 8.263], [8.939, 3.564, 2.5], [9.41, 10.44, 9.793], [2.586, 9.35, 1.076], [2.566, 2.885, 9.883], [3.507, 5.327, 2.21]], "Ti": [[7.025, 10.711, 1.282], [2.837, 2.884, 6.768], [0.37, 1.667, 1.212], [6.471, 4.751, 0.666], [5.498, 7.905, 0.355], [5.936, 2.446, 8.93], [4.323, 5.241, 8.867], [7.063, 8.991, 3.696], [2.295, 6.301, 6.651], [7.973, 1.008, 3.884], [5.705, 7.923, 8.361], [10.608, 9.897, 3.079], [3.886, 10.618, 7.965], [0.895, 6.813, 0.497], [9.412, 5.413, 9.375], [8.452, 7.816, 0.763], [1.45, 0.537, 5.654], [9.026, 2.745, 10.243], [2.856, 2.417, 3.591]]}}, "structure_relaxed_by_dft": {"cubic_cell_side_angstrom": 10.869, "positions_angstrom": {"Nb": [[9.733, 6.603, 3.616], [7.338, 6.293, 6.476], [5.86, 3.101, 5.891], [8.475, 10.008, 6.623]], "O": [[7.064, 9.677, 5.399], [6.871, 2.538, 7.383], [2.124, 4.581, 6.746], [2.801, 0.054, 0.76], [2.435, 9.996, 8.912], [4.684, 9.033, 7.417], [5.136, 0.813, 8.622], [1.806, 9.255, 5.249], [5.796, 4.204, 9.794], [2.941, 4.208, 3.217], [5.46, 0.398, 0.616], [6.506, 1.853, 4.692], [1.576, 2.329, 5.404], [6.78, 8.768, 1.596], [9.762, 2.901, 1.231], [1.344, 2.567, 10.841], [10.819, 8.217, 3.961], [4.206, 8.893, 4.136], [6.176, 7.362, 4.659], [7.333, 2.057, 10.016], [2.199, 5.927, 1.398], [0.15, 0.18, 4.311], [7.401, 3.925, 2.042], [7.339, 8.066, 7.337], [2.836, 0.392, 4.145], [4.204, 6.555, 3.021], [2.01, 9.258, 2.63], [3.147, 6.554, 8.229], [2.264, 2.308, 8.4], [6.392, 10.575, 3.121], [9.891, 1.031, 10.247], [1.255, 2.142, 2.661], [8.753, 9.945, 3.392], [3.908, 2.172, 10.487], [4.052, 2.854, 5.226], [9.777, 4.849, 2.947], [8.941, 2.515, 3.772], [8.759, 7.152, 10.065], [4.026, 8.625, 1.054], [8.432, 10.496, 8.477], [1.578, 8.449, 0.182], [2.985, 4.453, 9.757], [3.994, 1.894, 2.272], [8.339, 4.573, 10.602], [8.603, 9.713, 0.197], [8.794, 0.659, 5.708], [9.864, 3.601, 8.954], [6.869, 6.511, 0.814], [8.26, 7.447, 2.924], [0.247, 5.924, 9.899], [3.146, 0.643, 6.621], [0.051, 10.751, 1.512], [10.678, 9.502, 9.338], [5.71, 6.155, 7.536], [6.135, 8.919, 9.879], [10.246, 7.216, 1.481], [8.485, 5.587, 7.707], [0.585, 10.805, 7.185], [0.706, 6.639, 5.558], [8.816, 6.429, 5.187], [9.881, 8.876, 6.159], [7.98, 1.126, 1.957], [3.65, 6.707, 5.562], [1.122, 8.229, 7.343], [4.568, 3.566, 7.607], [4.981, 6.748, 9.869], [4.73, 4.799, 1.292], [6.598, 4.727, 5.471]], "Si": [[2.811, 9.667, 4.003], [4.048, 1.122, 0.862], [4.57, 7.306, 4.395], [0.488, 8.254, 5.698], [1.007, 9.621, 8.249], [8.902, 3.521, 2.514], [9.413, 10.411, 9.797], [2.587, 9.335, 1.07], [2.563, 2.903, 9.866], [3.502, 5.335, 2.208]], "Ti": [[7.028, 10.689, 1.275], [2.804, 2.938, 6.763], [0.381, 1.674, 1.213], [6.469, 4.735, 0.656], [5.517, 7.893, 0.351], [5.908, 2.447, 8.941], [4.334, 5.259, 8.834], [7.068, 8.959, 3.705], [2.266, 6.365, 6.686], [7.925, 0.978, 3.916], [5.728, 7.942, 8.344], [10.582, 9.927, 3.072], [3.882, 10.603, 7.949], [0.897, 6.781, 0.457], [9.406, 5.383, 9.346], [8.465, 7.776, 0.776], [1.427, 0.546, 5.655], [9.006, 2.732, 10.238], [2.849, 2.428, 3.591]]}}, "run_times": ["melt and quench on the learned potential PET-MAD-S 1.6 (with VASP's single points, to correct its pressure), 6 runs (97 to 104 atoms): 5,677 to 16,029 s each on 4 vCPUs (AMD EPYC, Intel Xeon).", "r²SCAN+rVV10 relaxation in VASP, 6 runs (97 to 104 atoms): 356 to 1,960 s each on 16 vCPUs (AMD EPYC, Intel Xeon).", "r²SCAN response to a field in VASP, 4 runs (97 to 104 atoms): 1,358 to 3,653 s each on 16 vCPUs (AMD EPYC, Intel Xeon).", "r²SCAN response to a field in VASP (again, by damped steps, as the Born charges had missed their sum rule), 2 runs (97 to 101 atoms): 3,703 to 4,615 s each on 16 vCPUs (AMD EPYC).", "r²SCAN+rVV10 force constants in VASP, 4 runs (97 to 104 atoms): 841 to 1,385 s each on 16 vCPUs (AMD EPYC, Intel Xeon).", "r²SCAN+rVV10 elastic constants in VASP, 6 runs (97 to 104 atoms): 1,296 to 2,736 s each on 16 vCPUs (AMD EPYC).", "HSE06 levels in VASP, 4 runs (97 to 104 atoms): 150 to 346 s each on 16 vCPUs (AMD EPYC, Intel Xeon).", "r²SCAN optical spectrum in VASP, 4 runs (97 to 104 atoms): 835 to 1,041 s each on 16 vCPUs (AMD EPYC)."]}